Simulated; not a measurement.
{"formula": "Sr2(NO3)(OH)3", "space_group": "P-62m", "property": "point defect", "of": {"defect": "S on O's site", "site": ["O", "3f", 0.8102, 0, 0]}, "method": {"name": "HSE06 supercell at one k-point, with the atoms held where r²SCAN left them after a search in PBEsol, and corrected for its size", "program": "VASP 6.6.1, with our DFT code for the band gap and the permittivities, and pydefect 0.10.1 for the correction"}, "notes": ["An electron that might trap itself beside it wasn't sought. Only the nearest neighbours are listed, so longer bonds may be left out.", "The remaining notes are on the crystal's structure and ground state.", "The gap in r²SCAN is typically 20 to 30% too narrow, by our tests."], "caution": "Some of these results are doubtful; see the notes after them.", "values": {"host_band_gap_eV": 4.74, "stable_charges": null, "transition_levels": [{"charges": "+2/0", "above_valence_band_eV": 1.65, "below_conduction_band_eV": 3.09}, {"charges": "0/-1", "above_valence_band_eV": null, "below_conduction_band_eV": null}]}, "structure": {"cell": {"a": 6.596, "c": 3.555}, "sites": [["Sr", "2c", "1/3", "2/3", 0], ["N", "1a", 0, 0, 0], ["H", "3g", 0.3082, 0, 0.5], ["O", "3f", 0.8102, 0, 0], ["O", "3g", 0.4543, 0, 0.5]], "relaxed_in": "r²SCAN", "starting_structure": "a measured one from the Crystallography Open Database"}, "ground_state": {"method": "r²SCAN", "program": "our DFT code", "energy_above_hull_meV_per_atom": 0, "magnetic_order": "none"}, "notes_on_the_results": {"notes": ["Charges from +2 to −2 were calculated, in a supercell of 72 atoms whose images lie 9.7 Å apart. There, at one mean-value k-point, away from Γ, VASP relaxed 19 defect structures with PBEsol, and then, with r²SCAN, the best at each charge that the defect held. A relaxation stops, often at its first step in the second functional, once it is predicted to gain under 4 meV more in the first or 8 meV in the second, and that gain is counted. One that runs out of steps may have up to 50 meV left. The size correction (after Kumagai and Oba) uses a static permittivity of 7.8 to 8.8 by axis. Of two sites it is on the one that is lowest at a charge of 0, by 0.72 eV in PBEsol. Its other charges were started only there, and on another site its levels may differ.", "VASP then ran HSE06 on five of the defect's structures and on the perfect cell, with the atoms held. Those are the states that were stable in r²SCAN or might become so, and the hybrid hasn't tested any other charge. The valence-band top is the perfect cell's highest level, moved by r²SCAN's step from its k-point to the true top, and the gap of 4.7 eV is HSE06's by our DFT code.", "The study in r²SCAN has these doubts. At a charge of −1, but for the move of the conduction-band bottom to HSE06's, electrons are bound hardly more deeply than in the perfect crystal, if at all, and may lie on the host. So that charge isn't counted. Whether a charge more negative than 0 is stable isn't known, since that turns on an energy that this method can't give. The hybrid ran only on its structures, so a level beside a charge of −1 isn't settled here either.", "As the Fermi level rises through the gap, the defect's charge seems to go from +2 to 0, then −1. (+2/0) lies 1.65 eV above the valence-band top and 3.09 eV below the conduction-band bottom. It takes more than one electron at once (negative U), and there the charge +1 lies 0.62 eV higher. (0/−1) isn't settled, and came out 3.96 eV above the valence-band top and 0.79 eV below the conduction-band bottom.", "Counting from the valence-band top, the study from r²SCAN's energies, in the same gap, has (+2/0) at 1.54 eV; (0/−1) at 3.93 eV. Not all of that study's levels are settled.", "At a charge of 0, it has 1 N at 1.66 Å, where O had 1 N at 1.25 Å, and lies 0.7 Å off the site. At a charge of −1, with one unpaired electron and 52% of the atoms' spin on one N, it has 1 N at 1.70 Å, where O had 1 N at 1.25 Å, and lies 0.8 Å off the site. At a charge of +2, it has 1 O at 1.65 Å and 1 N at 1.78 Å, where O had 1 N at 1.25 Å, and lies 0.9 Å off the site, and one O atom has moved 0.9 Å towards the defect's site.", "At a charge of 0, HSE06 leaves a force of 0.7 eV/Å, net of any in the perfect cell, on an atom, so that state might gain up to some tenths of an eV by relaxing.", "HSE06 often makes so wide a gap too narrow, by a few tenths of an eV or, in the widest, by over 2 eV, so levels may lie further from one edge or both than is given, and one just inside the true gap may be missed."], "on_the_method": {"known_error": "This sort of defect wasn't checked systematically, but donors' levels deeper than 0.1 eV were 0.3 eV from measured ones on average, and anion vacancies' 0.5 eV."}}, "run_times": {"this_property": ["Our DFT code, r²SCAN single point (12 atoms, 112 k-points): 6 s on 4 vCPUs (AMD EPYC).", "Our DFT code, HSE06 single point with band energies (12 atoms, 54 k-points, bands at 2 k-points): 23 s on 16 vCPUs (AMD EPYC).", "Our DFT code, r²SCAN single point with band energies (12 atoms, 200 k-points, bands at 4 k-points): 7 s on 4 vCPUs (AMD EPYC).", "Our DFT code, r²SCAN DFPT Γ-point phonons, permittivity and Born charges with their ground state (12 atoms, 112 k-points, further k-points of its own for the field's response): 17 s on 16 vCPUs (AMD EPYC).", "pydefect, finite-size charge corrections, 25 runs: 2 to 4 s each on 4 vCPUs, summing to 57 s.", "Its runs, timed or not, include those on the perfect crystal, and the semilocal search for the defect's structures."]}}